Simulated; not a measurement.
{"formula": "Cu2InAlSe4", "space_group": "I-4", "property": "lattice thermal conductivity", "of": {"temperature_K": 600}, "method": {"name": "the phonons' Boltzmann equation with three-phonon, four-phonon and isotope scattering, and wave-like tunnelling between branches, on forces from r²SCAN", "program": "The DFT code, phono3py 4.13 and FourPhonon 1.3, with our own scripts for the force constants", "known_error": "In our tests near 300 K, some in PBEsol, crystals that were too anharmonic for this method or had imaginary modes came out at 0.3 to 4 times the measured value."}, "notes": ["In and Al are ordered here on sites with like surroundings, over which a real sample may mix them at random. The conductivity is the ordered model's. Scattering by disorder is left out, so the disordered alloy's may be several times lower, above all where it mixes unlike masses.", "An element's sites are numbered in the order in which the structure lists them.", "Wavevectors q are in the reciprocal axes of the conventional cell.", "The remaining notes are on the crystal's structure and ground state.", "r²SCAN puts Cu's and Ag's filled d levels too high, so such a compound's gap is typically 0.6 to 1.1 eV too narrow, and can close."], "caution": "Some of these results are doubtful; see the notes after them.", "structure": {"cell": {"a": 5.697, "c": 11.364}, "sites": [["Cu", "2a", 0, 0, 0], ["Cu", "2c", 0, 0.5, 0.25], ["In", "2b", 0, 0, 0.5], ["Al", "2d", 0, 0.5, 0.75], ["Se", "8g", 0.2337, 0.2368, 0.8681]], "relaxed_in": "r²SCAN", "starting_structure": "a calculated one from the Materials Project"}, "values": {"conductivity_W_per_m_K": null}, "ground_state": {"method": "r²SCAN", "program": "dft", "energy_above_hull_meV_per_atom": 4, "magnetic_order": "none"}, "notes_on_the_results": {"notes": ["The conductivity isn't settled, since in displacements as large as thermal motion's at 600 K the cubic forces are 30.3% of the harmonic ones, and we trust force constants of the lattice at rest only up to 30%. Its phonons' widths are on average 6.2% of their frequencies. The fitted force constants give no imaginary phonon.", "The solution itself came to 2.27 W/(m K), as a mean over directions. That and the figures below may be far off, and count as no values. In our tests, crystals that were too anharmonic mostly came out at 0.4 to 0.9 times their measured conductivities, but CuI at 4 times. The force constants were fitted to the forces in 178 randomly displaced supercells, with Born charges found by perturbation theory with r²SCAN.", "By direction, the solution came to 2.25 W/(m K) in the plane of a and b, and 2.30 along c.", "The heat capacity is 1.77 MJ/(m³ K). In displacements as large as classical thermal motion's, the cubic forces are 30% of the harmonic ones. The strongest bonds set that figure, which says little of a loosely held atom. Over all the modes, most of which carry little heat, the phonons' widths are on average 6.2% of their frequencies, and would be 3.5% without four-phonon scattering. Four-phonon collisions make 27% of the scattering of those that carry the heat.", "Half of the heat is carried by phonons below 26 cm⁻¹, and nine tenths below 57, in a spectrum that reaches 358 and whose widest gap runs from 226 to 328. Half is carried by free paths of over 71 nm, in modes that hold 0.30% of the heat capacity. Half is carried by phonons that are faster than 2.2 km/s, and half by those that live longer than 33 ps. These medians follow whichever modes still carry the heat, so more scattering can raise them.", "By frequency, 29% of the heat is carried below 20 cm⁻¹, and from there, in steps of 10 cm⁻¹, the shares are 28, 15, 13, 5, 2 and 2%, with 5% above 80. By branch, counted from the lowest at each wavevector, the first 6 carry 38, 32, 21, 1, 2 and 2%, and the other 18 together 5%.", "These are the 8 modes with the largest shares of the heat on this mesh of 1,210 wavevectors, each with its number of equivalent wavevectors, its frequency, speed and lifetime, and their joint share: branch 3 at q = (1/11, 0, 0), ×4, 22 cm⁻¹, 4.0 km/s, 65 ps, 6.6%; branch 2 at q = (1/11, 0, 0), ×4, 14 cm⁻¹, 2.5 km/s, 160 ps, 6.2%; branch 1 at q = (1/11, 0, 1/5), ×8, 14 cm⁻¹, 1.7 km/s, 140 ps, 4.9%; branch 1 at q = (1/11, 0, 0), ×4, 13 cm⁻¹, 2.4 km/s, 110 ps, 3.9%; branch 3 at q = (1/11, 0, 1/5), ×8, 35 cm⁻¹, 4.2 km/s, 16 ps, 3.4%; branch 2 at q = (1/11, 1/11, 1/5), ×8, 19 cm⁻¹, 2.0 km/s, 75 ps, 3.1%; branch 2 at q = (1/11, 0, 1/5), ×8, 21 cm⁻¹, 2.6 km/s, 40 ps, 3.0%; branch 3 at q = (0, 0, 1/5), ×2, 24 cm⁻¹, 4.0 km/s, 52 ps, 3.0%. The modes nearest Γ also stand for the longer waves that the mesh misses, so their shares, and those of the lowest frequencies, depend on the mesh. The four-phonon rates are sampled at random, so the lifetime and share of a mode that is scattered mostly that way can be far off.", "It would be 36% higher without four-phonon scattering, the same with one isotope of each element, and the same by relaxation times, which treat every collision as resisting the flow. Tunnelling between modes gives 7% of it, or 0.16 W/(m K), which is left out of the shares of the heat above. Our own correction for the longest sound waves, which phono3py's mesh samples poorly, gives 18% of the conductivity. In grains of 100 nm, whose walls scatter every phonon, it is 1.30 W/(m K), or 57% as much. Of the heat in those grains, tunnelling aside, half is carried below 37 cm⁻¹ and nine tenths below 76, and the lowest three branches carry 83%. With the bulk crystal's tunnelling, the conductivity within such a grain is 1.32 W/(m K) along a, 1.32 along b and 1.25 along c. Tunnelling isn't calculated again for the mean values without four-phonon scattering, with one isotope of each element and in grains, but is held at 0.16 W/(m K).", "By the fitted force constants, the lowest optical mode at Γ is 60 cm⁻¹, moving the atoms mostly perpendicular to c, with 51% of its kinetic energy on Cu (33% on Cu2 and 18% on Cu1), 35% on Se and 13% on In; and the lowest mode of the waves that double the cell, at q = (1/2, 1/2, 0), is 47 cm⁻¹, moving the atoms mostly perpendicular to c, with 40% of its kinetic energy on Se, 31% on In and 29% on Cu (28% on Cu1).", "At 600 K its phonons are strongly damped. Heat then also shifts their frequencies, which is left out, and can change the value by a third or more.", "A separate calculation of its harmonic spectrum, by frozen waves, found no imaginary mode at its own wavevectors."]}, "run_times": {"this_property": ["Drawing of randomly displaced supercells: 1 s on 4 vCPUs (AMD EPYC).", "r²SCAN single point, 100 runs: from 11 s to 34 s (both of those: 32 atoms, 12 k-points) on 16 vCPUs, summing to 27 min.", "r²SCAN single point, 82 runs: from 20 s (24 atoms, 9 k-points) to 52 s (40 atoms, 6 k-points) on 4 vCPUs, summing to 45 min.", "r²SCAN DFPT permittivity and Born charges with their ground state (8 atoms, 200 k-points, further k-points of its own for the field's response): 1.7 min on 16 vCPUs (AMD EPYC).", "phono3py and FourPhonon, phonon Boltzmann transport with three-phonon scattering and randomly sampled four-phonon processes, after a fit of force constants to given forces (8 atoms, 1,210 three-phonon q-points): 4.2 min on 16 vCPUs (AMD EPYC).", "Together these used 12 vCPU-hours."]}}